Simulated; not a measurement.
{"material": "amorphous Zn₅₃Hf₁₇Sn₁₆In₁₄ oxide", "nominal_atomic_percent": {"Hf": 7.08, "In": 5.83, "O": 58.33, "Sn": 6.67, "Zn": 22.08}, "how_its_cells_were_made": "The learned potential PET-MAD-S 1.6 cooled 6 melts of about 101 atoms (starting temperature 2700 to 2900 K) at 59 to 63 K/ps, with its pressure corrected to DFT's, to 45% of their starting temperature, and then to 300 K in a few ps. VASP, in r²SCAN+rVV10 without spin, then relaxed each glass's atoms and volume at 0 K. Springs kept the hot anions from pairing. So fast a quench leaves more disorder than a real glass has, and the composition may really crystallise or unmix.", "cell": "Number 2 of 6. One cell's values scatter about the glass's.", "atoms_in_the_cell": {"Hf": 7, "In": 6, "O": 57, "Sn": 6, "Zn": 22}, "structure": {"method": "A learned potential's quench, last relaxed in r²SCAN+rVV10 by our DFT code.", "cubic_cell_side_angstrom": 10.589, "positions_angstrom": {"Hf": [[7.99, 9.48, 9.67], [5.62, 4.26, 7.05], [0.13, 4.24, 9.39], [10.31, 1.27, 9.22], [1.87, 9.77, 8.12], [2.32, 2.38, 7.11], [3.33, 7.97, 1.63]], "In": [[7.71, 10.17, 4.2], [7.39, 4.56, 4.26], [5.44, 0.25, 1.93], [7.08, 7.74, 2.01], [2.98, 1.32, 10.5], [8.09, 1.77, 6.76]], "O": [[8.86, 3.31, 5.31], [3.65, 3.98, 7.11], [3.03, 4.72, 3.98], [0.8, 0.81, 7.35], [9.32, 8.12, 10.44], [10.24, 1.23, 2.51], [9.44, 2.88, 8.18], [1.64, 2.1, 5.07], [3.21, 7.97, 3.75], [9.11, 0.38, 5.5], [6.48, 2.7, 7.86], [8.95, 0.43, 0.06], [3.8, 9.12, 8.39], [3.35, 0.99, 8.41], [2.47, 6.83, 6.46], [1.22, 8.56, 1.53], [8.03, 3.72, 2.29], [10.19, 2.77, 0.23], [6.59, 9.22, 0.54], [1.47, 2.74, 9.02], [9.83, 5.78, 8.26], [4.82, 4.45, 10.24], [5.09, 7.02, 2.22], [2.88, 9.73, 6.12], [3.72, 9.92, 1.03], [5.38, 8.61, 6.37], [6.14, 10.45, 8.79], [8.23, 8.26, 5.55], [5.89, 3.56, 5.23], [8.91, 0.03, 8.17], [7.63, 7.91, 8.35], [5.82, 6.37, 4.98], [8.87, 8.95, 2.84], [7.09, 5.98, 0.3], [5.41, 6.21, 7.87], [6.04, 9.28, 3.33], [1.17, 9.98, 4.06], [0.9, 4.14, 6.59], [2.18, 6.2, 1.38], [0.25, 4.2, 3.04], [4.05, 7.47, 10.4], [7.23, 1.07, 2.7], [4.18, 1.3, 3.34], [0.55, 6.88, 4.34], [0.52, 8.66, 6.74], [4.97, 1.66, 0.43], [7.41, 2.71, 0.01], [8.19, 6.23, 3.18], [2.54, 2.99, 1.21], [6.49, 0.56, 5.84], [5.4, 4.09, 2.64], [1.26, 0.15, 9.9], [3.99, 1.45, 6.11], [10.06, 5.56, 0.37], [1.26, 8.11, 9.1], [7.54, 5.29, 6.6], [1.67, 5.5, 9.47]], "Sn": [[0.63, 7.24, 0.17], [6.36, 4.11, 0.93], [6.87, 7.2, 6.61], [4.86, 10.49, 7.13], [1.75, 8.32, 5.1], [8.61, 1.88, 1.47]], "Zn": [[2.85, 0.52, 4.54], [0.19, 3.43, 4.8], [9.39, 5.1, 2.07], [2.52, 5.0, 5.83], [6.12, 1.73, 9.49], [5.4, 1.81, 4.76], [4.99, 8.17, 4.48], [9.35, 4.5, 6.85], [2.98, 4.78, 0.15], [0.8, 2.68, 1.91], [0.32, 0.7, 5.24], [0.91, 6.73, 7.73], [1.52, 5.68, 3.14], [9.37, 7.51, 4.1], [4.86, 9.24, 10.03], [3.65, 3.14, 2.84], [5.39, 6.3, 9.85], [9.33, 9.35, 6.75], [3.97, 7.44, 7.48], [4.64, 5.69, 3.54], [8.49, 6.5, 9.57], [0.03, 9.86, 2.36]]}}, "density": {"method": "The volume that VASP's r²SCAN+rVV10 gave after the learned potential's quench.", "known_error": "It was 4% from the measured density (root mean square) in 45 oxide glasses and dense films.", "g_per_cm3": 6.99}, "thermal_conductivity": {"method": "Calculated by the harmonic theory of Allen and Feldman, in r²SCAN+rVV10 without spin, by our plane-wave PAW DFT code. That relaxed the cell's atoms again at its volume, to 0.003 eV/Å, and found its force constants by perturbation theory, at 500 eV and Γ. They were interpolated to 4×4×4 wavevectors, with the long-ranged forces of the Born charges. A mode's diffusivity sums its couplings to the others by the heat flux, and we gave that sum's delta function a Gaussian's standard deviation of 1 meV, which is four spacings of the lower half of the modes. The modes have Bose–Einstein statistics, and the structure is frozen at every temperature. Anharmonicity, the long free paths of sound waves, any electrons' heat and a film's interfaces are left out.", "known_error": "It usually reads low, and it failed its check on films. For about 55 bulk oxide glasses at room temperature, it gave a median 0.8 of the measured value, and 0.65 to 1.1 for eight in ten. About a quarter of those were measured as diffusivities, which we multiplied by our own heat capacities. For 19 oxide and nitride films the median was 0.8 too, but that range was 0.5 to 1.6, and it predicted the changes between one laboratory's films no better than assuming none. In–Zn and In–Ga–Zn oxides read 0.45 to 0.75, and no oxide of Hf or Zr could be checked. Other temperatures are nearly unchecked, and the cold values can be much lower still, as Si₃N₄'s was at 100 K.", "at_300_k_w_per_m_k": 0.788, "along_x_y_and_z_at_300_k_w_per_m_k": [0.8, 0.813, 0.751], "by_temperature_w_per_m_k": {"100 K": 0.43, "150 K": 0.57, "200 K": 0.67, "250 K": 0.74, "300 K": 0.788, "400 K": 0.847, "500 K": 0.878, "600 K": 0.897}}, "dielectric_response": {"method": "Perturbation theory in r²SCAN+rVV10 by our DFT code, on a shifted 2×2×2 mesh, with the ions' part from the harmonic modes at Γ. One soft mode can dominate that part in a cell.", "known_error": "These weren't themselves checked against measurements. In 356 oxide cells both constants were a median 2% above those of a method in VASP, whose static constant erred by about 25% against measured oxides. That one was 1.6 to 1.8 times too high for five of nine films with much La or Zr, and only 0.4 to 0.6 of the four highest measured constants, those of Nb₂O₅, SrTa₂O₆, LaLuO₃ and a bismuth borate.", "electronic_dielectric_constant": 4.3, "static_dielectric_constant": 15.9, "mean_born_charges_e": {"Hf": 4.77, "In": 3.36, "O": -2.19, "Sn": 4.1, "Zn": 2.13}}, "run_times": ["r²SCAN+rVV10 relaxation, perturbation theory with a field and Allen–Feldman sums in our DFT code (98 atoms): 567 s on 16 vCPUs (AMD EPYC)."]}